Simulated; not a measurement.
{"formula": "Eu", "space_group": "Cmme", "property": "relaxed structure and ground state", "method": {"name": "r²SCAN+rVV10", "program": "dft", "in_general": "The crystal is relaxed with density functional theory in a plane-wave PAW code, using r²SCAN+rVV10, with spin. That is r²SCAN, a meta-GGA functional, with the nonlocal rVV10 term for dispersion forces. DFT starts from a learned potential's guess (PET-MAD or PET-OMat) where that lies near the starting structure, and from the starting structure too where the guess goes far. A few collinear magnetic orders are tried wherever a moment survives, and the relaxation keeps the starting symmetry unless such an order lowers it. All this is at 0 K, for perfectly ordered crystals, without zero-point energy, spin–orbit coupling or a Hubbard U.", "caveats": ["r²SCAN puts Eu's filled 4f levels too high, which narrows the gap of a compound of divalent Eu or closes it, and its volume can be 5% too small. It also binds trivalent Eu too weakly, by about 0.6 eV for each Eu atom beyond its usual error, in our test against measurement."]}, "notes": ["r²SCAN puts Eu's filled 4f levels too high, which narrows the gap of a compound of divalent Eu or closes it, and its volume can be 5% too small. It also binds trivalent Eu too weakly, by about 0.6 eV for each Eu atom beyond its usual error, in our test against measurement."], "caution": "Some of these results are doubtful; see the notes after them.", "values": {"volume_Å3_per_atom": 41.71, "density_g_per_cm3": 6.05, "formation_energy_eV_per_atom": 0.0, "cohesive_energy_eV_per_atom": 2.4, "band_gap_eV": 0.0, "magnetic_order": "antiferromagnetic", "net_spin_moment_μB_per_formula_unit": 0.0, "largest_atomic_spin_moment_μB": 7.27}, "structure": {"cell": {"a": 4.519, "b": 6.086, "c": 6.066}, "sites": [["Eu", "4g", 0, 0.25, 0.2349]], "relaxed_in": "r²SCAN+rVV10", "starting_structure": "a measured one from the Crystallography Open Database", "before_relaxation": {"space_group": "Im-3m", "cell": {"a": 4.551}, "sites": [["Eu", "2a", 0, 0, 0]]}}, "measured": ["Measured at 5 K, in space group Im-3m: a = 4.551 Å (Wyckoff, Crystal Structures, volume 1, 1963; COD 9008534). The relaxed volume is 11.5% smaller. The relaxed crystal is less symmetric than the measured one: its cell's shape differs by strains of up to 3.4%, and its atoms are displaced by up to 0.09 Å. The measured crystal has half as many atoms in its primitive cell."], "notes_on_the_results": {"notes": ["Relaxed Eu: space group Cmme, 2 atoms in the primitive cell, 41.71 Å³ per atom, 6.05 g/cm³", "The crystal began in space group Im-3m with 1 atom in the primitive cell, and lost some of that symmetry.", "Neighbours: Eu has 14 Eu at 3.64 to 4.52 Å.", "Formation energy: 0.000 eV per atom, from distorted bcc Eu (space group Cmme, antiferromagnetic in r²SCAN+rVV10).", "Magnetism: antiferromagnetic, with no net moment. Spins are parallel out to 3.79 Å, and opposed in all of the Eu–Eu pairs at 3.93 Å and in none at 4.17 Å. The spins form (001) layers 2.9 to 3.2 Å apart, two up and two down. In the usual cubic axes of the undistorted crystal, they are (110) layers. The moments within atomic spheres, whose radii are about 0.4 of each atom's shortest bond and so grow with it, are Eu ±7.27 μB.", "This is the lowest state found from five collinear starts. On the structure relaxed from parallel spins, rougher runs with fewer k-points give the states these energies in meV per Eu, by the share of Eu–Eu pairs that are opposed: this order (1/4 at 3.80 Å and 1/3 at 4.39 Å), −41; parallel, 0; half at 3.80 Å and 2/3 at 4.39 Å, +23; half at 3.80 Å and all at 4.39 Å, +43; all at 3.80 Å and none at 4.39 Å, +70. With each relaxed and with the full k-points, this state lies 57 meV per Eu below parallel spins.", "By our own fit to the orders' energies, the couplings compete. So a non-collinear order, which this search leaves out, is likely to be lower.", "Band gap (r²SCAN+rVV10): none, so it is a metal. The density of states at the Fermi level, averaged over about 0.1 eV, is 0.64 per eV per atom."]}, "run_times": {"this_calculation": ["The learned potential PET-OMat, first guess at the structure, which DFT may not use (1 atom): 11 s on 4 vCPUs (AMD EPYC).", "r²SCAN+rVV10 single point, 9 runs (spin-polarised): from 6 s (1 atom, 12×12×12 k-mesh, light settings) to 59 s (4 atoms, 432 k-points, light settings) on 4 vCPUs, summing to 2.5 min.", "r²SCAN+rVV10 relaxation, 2 runs (1 atom, spin-polarised, 4 steps): 29 s (13×13×13 k-mesh) and 30 s (18×18×18 k-mesh) on 4 vCPUs (AMD EPYC).", "r²SCAN+rVV10 relaxation, 5 runs (spin-polarised): from 17 s (2 atoms, 1,080 k-points, 4 steps) to 4.0 min (4 atoms, 1,440 k-points, 7 steps) on 16 vCPUs, summing to 7.7 min.", "r²SCAN+rVV10 single point with band energies (4 atoms, 1,440 k-points, bands at 262 k-points, spin-polarised): 27 s on 16 vCPUs (AMD EPYC).", "Together these used 2.4 vCPU-hours."]}}